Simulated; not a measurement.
{"formula": "Cd3ZnTe4", "space_group": "P-43m", "property": "point defect", "of": {"defect": "Te vacancy"}, "method": {"name": "DD-RSH-CAM supercell at one k-point, with the atoms relaxed from where r²SCAN+rVV10 left them after a search in PBEsol, and corrected for its size, with r²SCAN+rVV10's changes of energy in a larger supercell of 96 atoms", "program": "VASP 6.6.1, with our DFT code for the band gap and the permittivities, and pydefect 0.10.1 for the correction", "known_error": "Seven anion vacancies' levels were 0.2 eV from measured ones on average; those tests had no larger supercell and no relaxation in the hybrid."}, "notes": ["Charges from +2 to −4 were calculated, in a supercell of 48 atoms whose images lie 11.1 Å apart. There, at one mean-value k-point, away from Γ, VASP relaxed 21 defect structures with PBEsol, and then, with r²SCAN+rVV10, the best at each charge that the defect held. A relaxation stops, often at its first step in the second functional, once it is predicted to gain under 4 meV more in the first or 8 meV in the second, and that gain is counted. One that runs out of steps may have up to 50 meV left. The size correction (after Kumagai and Oba) uses a static permittivity of 10.5.", "Only the nearest neighbours are listed, so longer bonds may be left out.", "The remaining notes are on the crystal's structure and ground state.", "The gap in r²SCAN+rVV10 is typically 20 to 30% too narrow, by our tests.", "With spin–orbit coupling a gap in r²SCAN+rVV10 is usually too narrow, so it needn't be nearer the real one than the gap without."], "caution": "Some of these results are doubtful; see the notes after them.", "values": {"host_band_gap_eV": 2.12, "stable_charges": [2, 0, -2], "transition_levels": [{"charges": "+2/0", "above_valence_band_eV": 0.87, "below_conduction_band_eV": 1.25}, {"charges": "0/-2", "above_valence_band_eV": 1.95, "below_conduction_band_eV": 0.17}]}, "structure": {"cell": {"a": 6.406}, "sites": [["Cd", "3c", 0, 0.5, 0.5], ["Zn", "1a", 0, 0, 0], ["Te", "4e", 0.2393, 0.2393, 0.2393]], "relaxed_in": "r²SCAN+rVV10", "starting_structure": "an ordered model of a disordered alloy, made by putting other elements into a structure from the Materials Project or the Crystallography Open Database and relaxing it with the learned potential PET-OMat"}, "ground_state": {"method": "r²SCAN+rVV10", "program": "our DFT code", "energy_above_hull_meV_per_atom": 8, "magnetic_order": "none"}, "notes_on_the_results": {"notes": ["VASP then relaxed the perfect cell and eight of the defect's structures in DD-RSH-CAM, on the same lattice but without dispersion forces. The perfect cell's atoms moved by up to 0.02 Å, which gained 0.02 eV, and the defect's structures were given the same moves beforehand. The valence-band top is the perfect cell's highest level, moved by r²SCAN's step from its k-point to the true top, and the gap of 2.1 eV is DD-RSH-CAM's by our DFT code. These values leave out spin–orbit coupling, which narrows the ground state's gap by 0.26 eV. DD-RSH-CAM's share of exact exchange falls from 100% at short range to 13% at long range, which is the inverse of the crystal's electronic permittivity, and is half way between at 0.4 Å.", "With r²SCAN+rVV10, VASP also relaxed the states that are stable or nearly so in a larger supercell, of 96 atoms whose images lie 15.7 Å apart, and corrected them likewise. That changed their energies by −0.02 eV at +2, +0.04 eV at +1, −0.11 eV at 0, −0.05 eV at −1 and −0.09 eV at −2. DD-RSH-CAM wasn't run in that cell, and its energies at those charges are given the same changes.", "As the Fermi level rises through the gap, the defect's charge goes from +2 to 0, then −2. (+2/0) lies 0.87 eV above the valence-band top and 1.25 eV below the conduction-band bottom. It takes more than one electron at once (negative U), and there the charge +1 lies 0.66 eV higher. (0/−2) lies 1.95 eV above the valence-band top and 0.17 eV below the conduction-band bottom. It takes more than one electron at once (negative U), and there the charge −1 lies 0.29 eV higher.", "Counting from the valence-band top, the study from r²SCAN+rVV10's energies, in HSE06's gap of 1.7 eV, has (+2/0) at 0.61 eV; (0/−2) at 1.58 eV. That puts (+2/0) 1.10 eV and (0/−2) 0.13 eV below HSE06's conduction-band bottom.", "At a charge of +2, its nearest Zn (at first 2.67 Å away) moves about 0.65 Å outwards, and its 3 nearest Cd (at first 2.81 Å away) move about 0.6 Å outwards. At a charge of 0, its nearest Zn (at first 2.67 Å away) moves about 0.7 Å outwards, and its 3 nearest Cd (at first 2.81 Å away) move about 0.7 Å inwards. At a charge of −2, one Cd atom nearby moves 1.6 Å towards the site, and then has 1 Zn at 2.64 Å, 2 Te at 3.07 to 3.10 Å and 2 Cd at 3.31 to 3.43 Å, while 2 other Cd atoms move 0.8 to 0.9 Å towards the site.", "The defect's own relaxation in DD-RSH-CAM gained 0.01 eV at +2, 0.05 eV at +1, 0.01 eV at 0, 0.02 eV at −1, 0.02 eV at −2, 0.02 eV at −3 and 0.02 eV at −4.", "The following capture's numbers are only for information, and aren't settled, since one of its two states isn't counted as stable. At a charge of −2 the defect can capture a hole from the valence-band top, which frees 1.66 eV. The atoms then move, by 16.5 amu^½ Å in mass-weighted distance, and give 0.25 eV to phonons, so the emission peaks at 1.41 eV. Of that relaxation, 0.04 eV is the correction for the cell's size, mostly for the ions' polarisation beyond it. The motion and its forces are only those within the cell. By the forces that set off that motion, the phonons' mean energy is 18 meV, and so the Huang–Rhys factor is 14. That makes the band 0.16 eV wide at half its height in the cold, and 0.27 eV at 300 K. The two states' parabolas cross 2.0 eV up, which is the classical barrier to capture without light. Any error in DD-RSH-CAM's gap passes into these energies. This capture is at the level (−1/−2), 1.66 eV above the valence-band top and 0.46 eV below the conduction-band bottom. That isn't among the levels above, since the state at a charge of −1 misses being stable by 0.29 eV where it comes nearest. In that state, with one unpaired electron and 44% of the atoms' spin on two Cd, one Cd atom nearby moves 1.0 Å towards the site, and then has 2 Cd at 2.90 to 2.94 Å and 3 Te at 2.98 to 3.06 Å, while 2 other Cd atoms move 0.8 Å towards the site.", "That near the conduction-band bottom, and at so high a charge, (0/−2) may not lie in the gap at all, given the error of the correction for the cell's size."]}, "run_times": {"this_property": ["Our DFT code, r²SCAN DFPT permittivity and Born charges with their ground state (8 atoms, 5×5×5 k-mesh, 7×7×7 k-mesh for the density and further k-points of its own for the field's response): 44 s on 16 vCPUs (AMD EPYC).", "Our DFT code, RPA@r²SCAN dielectric matrix at one q-point with its ground state (8 atoms, 4 k-points, 1,097 empty bands, 150 eV screening cutoff): 21 s on 16 vCPUs (AMD EPYC).", "Our DFT code, DD-RSH-CAM single point (8 atoms, 54 k-points): 38 s on 16 vCPUs (AMD EPYC).", "Our DFT code, DD-RSH-CAM's screened stand-in single point with band energies (8 atoms, 54 k-points, bands at 1 k-point): 50 s on 16 vCPUs (AMD EPYC).", "Our DFT code, r²SCAN single point, 2 runs (8 atoms): 6 s (32 k-points) and 8 s (128 k-points) on 4 vCPUs (AMD EPYC).", "Our DFT code, r²SCAN single point with band energies, 3 runs (8 atoms): from 8 s (32 k-points, bands at 19 k-points) to 10 s (5×5×5 k-mesh, bands at 4 k-points) on 4 vCPUs (AMD EPYC), summing to 26 s.", "Our DFT code, HSE06 single point with band energies (8 atoms, 54 k-points, bands at 1 k-point): 37 s on 16 vCPUs (AMD EPYC).", "Our DFT code, r²SCAN DFPT Γ-point phonons, permittivity and Born charges with their ground state (8 atoms, 5×5×5 k-mesh, 7×7×7 k-mesh for the density and further k-points of its own for the field's response): 77 s on 16 vCPUs (AMD EPYC).", "pydefect, finite-size charge corrections, 40 runs: 1 to 3 s each on 4 vCPUs, summing to 84 s.", "Its runs, timed or not, include those on the perfect crystal, and the semilocal search for the defect's structures."]}}